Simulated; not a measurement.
{"stack_from_the_bottom_up": "Mo(110) | Si-terminated CoSi2(111), in a second orientation", "subject": "The electrical resistance and the adhesion of a clean, sharp join of two conductors, as at the floor of a via in a chip's wiring.", "series": ["Sharp joins of CoSi2 and Mo (what changes is their faces or their orientation, and with those the strains of the match)"], "method": {"structure": "Plane-wave PAW r²SCAN in our DFT code, at 0 K, with a smooth cutoff centred on 510 eV and no spin–orbit coupling. The slab has 144 atoms and 85 Å², with vacuum beyond it and a dipole correction. Its crystals share one plane lattice, at which each bulk was relaxed along the normal. Each lead's outer planes keep that bulk's spacing, and the upper ones move as one block. The rest was relaxed with 10 k-points in the plane and 0.2 eV of Gaussian smearing, without spin.", "search": "The learned potentials PET-MAD-XS and PET-MAD proposed forms, in 360 relaxations and short anneals. Those varied each crystal's translation and twin, and the number of each lead's atoms at its face (by whole formula units), which come from or go to its bulk. 2 of 2 independent searches ended within 0.01 J/m² of PET-MAD's lowest. r²SCAN relaxed 5 forms, and the lowest that kept both leads' crystals whole is given. The faces, their terminations and orientation, and the repeat were chosen, and not searched. The interfaces were kept sharp, so mixing and reaction weren't tried.", "resistance": "Landauer transmission at zero bias between two semi-infinite perfect crystals, from plane-wave PAW DFT in our DFT code, in r²SCAN, PBEsol and LAK (the meta-GGA of Lebeda, Aschebrock and Kümmel), all on one structure. The junction's potential comes from a slab of 267 atoms, with about 15 Å or more of each crystal, k-points that span 38 Å or more, a Gaussian smearing of 0.1 eV and no search for lower electronic states. Each crystal's potential comes from a bulk run of its own. The plane waves fade out smoothly around 510 eV in r²SCAN, 390 eV in PBEsol and 570 eV in LAK. The conductance per area, G, is averaged over the electrons' energies at 300 K, with the atoms at rest, and is summed over 66 inequivalent k-points in r²SCAN, on a fixed mesh of 16×8. With G₁ and G₂ the perfect crystals' ballistic conductances, the specific resistance is 1/G − (1/G₁ + 1/G₂)/2, a formula that takes the arriving electrons' directions to be randomised. 1 fΩ m² is 10⁻¹⁵ Ω m².", "adhesion": "The work of adhesion parts two materials. A bare lead is left with a perfect, pure face, for which any atoms come from or go to its bulk. Each half keeps the stack's plane lattice, and was shaken and relaxed by r²SCAN, with no search for reconstructions. The energies are single points with 22 k-points and 0.15 eV of smearing, extrapolated to none, each with a search for lower electronic states, which tries other magnetic orders in r²SCAN only. PBEsol and RPBE use r²SCAN's structures, scaled evenly to their own mean volume of the two leads."}, "checks_and_errors": {"resistance": "This method missed its lab check. On sharp joins of 27 pairs of elemental metals, the main method differed from the resistances measured in cold, mostly sputtered multilayers by a factor of 1.8 on average, with 16 too high, and several off by over threefold. A magnet counted by a quarter of the sum of its two spins' resistances. Without the 4 pairs that mix most in those samples the mean factor was 1.6. Where two pairs' measurements differ by over 75%, it ordered them rightly 83% of the time. Through a layer of h-BN it was many orders of magnitude under the one measurement, whose transferred sheet may not have been in clean contact. We found no usable measurement for a conducting liner, a residue or a compound's join. As a second code, SIESTA with TBtrans repeated 88 of our smaller junctions in PBEsol, on the same structures and by the same formula. Of those, 53 had a liner or residue, and 81 were drawn at random. It gave no result on 2 more. It hadn't finished 2 more. Our DFT code's whole resistance differed from SIESTA's by a median 1.9%, and by at most 17%.", "adhesion": "Works of adhesion missed our lab check, on 12 similar pairs, nearly all with Cu. Clean cells at 0 K differed from the measurements, most of which were made hot, by 99% of their size on average (10 too high).", "our_tests_of_these_stacks": "In 12 stacks, longer leads with refined k-points moved the resistance by under 4%, but by 9% through graphene. In eight, denser k-points moved the work by under 1%. Relaxing 4 Å more of each lead moved the work by up to 3%, and the resistance by up to 4% in six joins and by 5, 9 and 21% through three crystalline films. In 12 joins drawn at random, a search of twice the effort from another seed found a form over 0.01 J/m² lower once, by 0.02 J/m². Another orientation can change both values far more. ", "limits": "A real join is often rough, mixed or contaminated. A small repeat has no widely spaced misfit dislocations, and fixes the crystals' orientation and strain."}, "layers_in_r²SCAN": {"lower Mo": {"crystal": "bcc", "surface_cells": 12, "principal_strains_in_the_plane_percent": [1.7, -0.8], "strain_along_the_normal_percent": -0.2}, "upper CoSi2": {"crystal": "fluorite", "surface_cells": 7, "principal_strains_in_the_plane_percent": [0.8, -1.6], "strain_along_the_normal_percent": 0.4, "least_angle_between_its_closest_rows_and_those_of_the_crystal_below_deg": 24}, "atoms_added_to_the_lower_and_the_upper_lead's_perfect_face": [0, 0]}, "resistance": {"by_method": {"r²SCAN": {"specific_resistance_fOhm_m2": 1.78, "conductance_per_fOhm_m2": 0.3531, "perfect_crystal's_ballistic_conductance_per_fOhm_m2": {"lower Mo": 1.14, "upper CoSi2": 0.82}, "percent_of_channels_reflected": {"lower Mo": 69.1, "upper CoSi2": 56.9}, "percent_that_must_reflect_for_want_of_a_channel_at_the_same_wavevector_of_this_cell": {"lower Mo": 41.0, "upper CoSi2": 17.0}, "change_in_the_resistance_on_every_other_k_point_percent": -1.0}, "PBEsol": {"specific_resistance_fOhm_m2": 1.71, "conductance_per_fOhm_m2": 0.3648, "perfect_crystal's_ballistic_conductance_per_fOhm_m2": {"lower Mo": 1.18, "upper CoSi2": 0.826}, "percent_of_channels_reflected": {"lower Mo": 69.1, "upper CoSi2": 55.8}, "percent_that_must_reflect_for_want_of_a_channel_at_the_same_wavevector_of_this_cell": {"lower Mo": 41.0, "upper CoSi2": 16.0}, "change_in_the_resistance_on_every_other_k_point_percent": -1.6}, "LAK": {"specific_resistance_fOhm_m2": 1.88, "conductance_per_fOhm_m2": 0.3391, "perfect_crystal's_ballistic_conductance_per_fOhm_m2": {"lower Mo": 1.1, "upper CoSi2": 0.816}, "percent_of_channels_reflected": {"lower Mo": 69.0, "upper CoSi2": 58.4}, "percent_that_must_reflect_for_want_of_a_channel_at_the_same_wavevector_of_this_cell": {"lower Mo": 40.0, "upper CoSi2": 20.0}, "change_in_the_resistance_on_every_other_k_point_percent": -0.7}}, "range_across_methods_as_percent_of_their_mean": 9.3, "what_it_adds_to_a_via_of_10_by_10_nm_in_r²SCAN_ohm": 17.8, "specific_resistance_if_the_join_scattered_every_electron_at_random_from_r²SCAN's_leads_fOhm_m2": 1.05}, "adhesion": {"lower Mo | upper CoSi2": {"work_of_adhesion_J_m2": {"r²SCAN": 3.73, "PBEsol": 3.92, "RPBE": 3.15}, "work_functions_of_the_parted_faces_in_r²SCAN_eV": {"lower half": 4.52, "upper half": 5.18}}}, "other_low_forms": [{"r²SCAN_energy_over_the_given_form_J_m2": 0.003, "r²SCAN_specific_resistance_fOhm_m2": 1.73}], "with_copper_for_comparison": {"Cu(111) | Mo(110)": {"specific_resistance_fOhm_m2": {"r²SCAN": 1.46, "PBEsol": 1.39, "LAK": 1.53}, "work_of_adhesion_J_m2": {"r²SCAN": 3.58, "PBEsol": 3.82, "RPBE": 2.85}}, "Cu(111) | Si-terminated CoSi2(111)": {"specific_resistance_fOhm_m2": {"r²SCAN": 1.72, "PBEsol": 1.65, "LAK": 1.78}, "work_of_adhesion_J_m2": {"r²SCAN": 2.65, "PBEsol": 2.8, "RPBE": 1.95}}}, "bonds_and_charges_in_r²SCAN": {"lower Mo | upper CoSi2": {"spacing_of_the_two_first_layers_A": 2.06, "their_ranges_of_heights_A": [0.23, 0.17], "pairs_of_the_two_materials": {"Mo-Si": {"shortest_A": 2.39, "within_3.07_A": {"per_nm2": 20.0, "mean_A": 2.61}}, "Mo-Co": {"shortest_A": 2.76, "within_3.3_A": {"per_nm2": 18.8, "mean_A": 2.99}}}, "atoms_at_the_interface": {"lower Mo": {"Mo": {"atoms": 12, "mean_bader_charge_e": 0.13}}, "upper CoSi2": {"Si": {"atoms": 7, "mean_bader_charge_e": 0.26}}}}, "the leads' deeper relaxed planes": {"lower Mo": {"Mo": {"atoms": 24, "mean_bader_charge_e": 0.02}}, "upper CoSi2": {"Si": {"atoms": 21, "mean_bader_charge_e": 0.56}, "Co": {"atoms": 7, "mean_bader_charge_e": -1.15}}}, "net_bader_charge_e_per_nm2": {"lower Mo": 2.2, "upper CoSi2": -2.2}}, "structure": {"about": "The relaxed slab. Its first 24 atoms and its next 42 are perfect crystal, which the lower and the upper lead continue.", "cell_A": [[6.4059, 0.0, 0.0], [-3.2029, 13.2614, 0.0], [0.0, 0.0, 36.0]], "atoms_A": [["Mo", 0.0, 0.0, 8.724], ["Mo", 1.601, 2.21, 8.724], ["Mo", 3.203, 4.42, 8.724], ["Mo", -1.601, 6.631, 8.724], ["Mo", 0.0, 8.841, 8.724], ["Mo", 1.601, 11.051, 8.724], ["Mo", -1.601, 11.051, 8.724], ["Mo", 3.203, 0.0, 8.724], ["Mo", 4.804, 2.21, 8.724], ["Mo", 0.0, 4.42, 8.724], ["Mo", 1.601, 6.631, 8.724], ["Mo", 3.203, 8.841, 8.724], ["Mo", 1.601, 0.0, 6.5], ["Mo", 3.203, 2.21, 6.5], ["Mo", 4.804, 4.42, 6.5], ["Mo", 0.0, 6.631, 6.5], ["Mo", 1.601, 8.841, 6.5], ["Mo", 3.203, 11.051, 6.5], ["Mo", 0.0, 11.051, 6.5], ["Mo", 4.804, 0.0, 6.5], ["Mo", 0.0, 2.21, 6.5], ["Mo", 1.601, 4.42, 6.5], ["Mo", 3.203, 6.631, 6.5], ["Mo", -1.601, 8.841, 6.5], ["Si", -0.644, 4.737, 23.466], ["Si", 2.559, 2.842, 23.466], ["Si", 5.762, 0.948, 23.466], ["Si", -0.644, 12.315, 23.466], ["Si", 2.559, 10.42, 23.466], ["Si", -0.644, 8.526, 23.466], ["Si", 2.559, 6.631, 23.466], ["Co", 0.406, 6.631, 24.244], ["Co", 3.609, 4.737, 24.244], ["Co", 0.406, 2.842, 24.244], ["Co", 3.609, 0.948, 24.244], ["Co", -2.797, 12.315, 24.244], ["Co", 0.406, 10.42, 24.244], ["Co", 3.609, 8.526, 24.244], ["Si", 1.456, 4.737, 25.022], ["Si", 4.659, 2.842, 25.022], ["Si", 1.456, 0.948, 25.022], ["Si", 1.456, 12.315, 25.022], ["Si", -1.747, 10.42, 25.022], ["Si", 1.456, 8.526, 25.022], ["Si", 4.659, 6.631, 25.022], ["Si", 3.602, 4.737, 26.546], ["Si", 0.399, 2.842, 26.546], ["Si", 3.602, 0.948, 26.546], ["Si", -2.804, 12.315, 26.546], ["Si", 0.399, 10.42, 26.546], ["Si", 3.602, 8.526, 26.546], ["Si", 0.399, 6.631, 26.546], ["Co", 4.652, 6.631, 27.324], ["Co", 1.449, 4.737, 27.324], ["Co", 4.652, 2.842, 27.324], ["Co", 1.449, 0.948, 27.324], ["Co", 1.449, 12.315, 27.324], ["Co", -1.754, 10.42, 27.324], ["Co", 1.449, 8.526, 27.324], ["Si", -0.704, 4.737, 28.102], ["Si", 2.498, 2.842, 28.102], ["Si", 5.701, 0.948, 28.102], ["Si", -0.704, 12.315, 28.102], ["Si", 2.498, 10.42, 28.102], ["Si", -0.704, 8.526, 28.102], ["Si", 2.498, 6.631, 28.102], ["Mo", 1.685, 0.025, 15.368], ["Mo", 3.204, 2.303, 15.412], ["Mo", 4.89, 4.423, 15.374], ["Mo", -0.062, 6.633, 15.224], ["Mo", 1.608, 8.768, 15.451], ["Mo", 3.201, 10.96, 15.414], ["Mo", -0.02, 11.1, 15.355], ["Mo", 1.684, 13.234, 15.365], ["Mo", -0.022, 2.165, 15.357], ["Mo", 1.607, 4.492, 15.451], ["Mo", 3.252, 6.633, 15.376], ["Mo", -1.515, 8.839, 15.376], ["Mo", 3.227, 0.02, 13.188], ["Mo", 4.788, 2.209, 13.185], ["Mo", 0.004, 4.4, 13.16], ["Mo", 1.606, 6.63, 13.138], ["Mo", 3.213, 8.841, 13.192], ["Mo", -1.619, 11.052, 13.186], ["Mo", 1.602, 11.038, 13.181], ["Mo", -3.179, 13.243, 13.19], ["Mo", 1.603, 2.222, 13.183], ["Mo", 3.211, 4.423, 13.192], ["Mo", 4.758, 6.63, 13.146], ["Mo", 0.004, 8.863, 13.159], ["Mo", 4.808, -0.001, 10.956], ["Mo", 0.01, 2.2, 10.956], ["Mo", 1.603, 4.415, 10.943], ["Mo", 3.208, 6.631, 10.955], ["Mo", -1.596, 8.847, 10.951], ["Mo", 0.01, 11.062, 10.956], ["Mo", 3.209, 11.052, 10.959], ["Mo", 1.605, 0.001, 10.956], ["Mo", 3.209, 2.211, 10.96], ["Mo", 4.81, 4.415, 10.952], ["Mo", 0.011, 6.631, 10.95], ["Mo", 1.602, 8.847, 10.942], ["Si", 3.457, 4.713, 17.355], ["Si", 0.528, 3.06, 17.508], ["Si", 3.582, 0.828, 17.398], ["Si", -2.826, 12.436, 17.399], ["Si", 0.528, 10.201, 17.506], ["Si", 3.456, 8.549, 17.355], ["Si", 0.613, 6.631, 17.522], ["Co", 4.729, 6.632, 17.707], ["Co", 1.527, 4.78, 18.334], ["Co", 4.685, 2.829, 17.837], ["Co", 1.444, 1.028, 17.998], ["Co", 1.443, 12.234, 17.995], ["Co", -1.722, 10.436, 17.836], ["Co", 1.526, 8.482, 18.335], ["Si", -0.706, 4.774, 18.828], ["Si", 2.591, 2.833, 18.919], ["Si", 5.707, 0.953, 18.85], ["Si", -0.699, 12.312, 18.85], ["Si", 2.59, 10.431, 18.919], ["Si", -0.707, 8.492, 18.827], ["Si", 2.676, 6.631, 18.945], ["Si", 1.538, 4.739, 20.538], ["Si", 4.722, 2.848, 20.31], ["Si", 1.502, 0.959, 20.361], ["Si", 1.503, 12.307, 20.36], ["Si", -1.684, 10.419, 20.309], ["Si", 1.538, 8.53, 20.538], ["Si", 4.741, 6.633, 20.335], ["Co", 2.631, 6.634, 21.208], ["Co", -0.663, 4.742, 21.113], ["Co", 2.6, 2.812, 21.175], ["Co", 5.749, 0.958, 21.115], ["Co", -0.656, 12.308, 21.115], ["Co", 2.602, 10.456, 21.176], ["Co", -0.662, 8.525, 21.112], ["Si", 3.632, 4.711, 21.971], ["Si", 0.408, 2.841, 21.931], ["Si", 3.614, 0.915, 21.946], ["Si", -2.791, 12.353, 21.946], ["Si", 0.408, 10.425, 21.931], ["Si", 3.633, 8.557, 21.971], ["Si", 0.417, 6.633, 21.944]]}, "run_times": ["r²SCAN relaxation of a bulk crystal, in our DFT code, 2 runs (1 to 3 atoms): 5 s each on 8 vCPUs (AMD EPYC).", "r²SCAN relaxation of the bulk crystals on their common plane lattice, in our DFT code (3 atoms): 27 s on 16 vCPUs (AMD EPYC).", "search for the stack's forms with the learned potentials PET-MAD-XS and PET-MAD, 2 runs (144 atoms): 442 to 768 s each on 16 vCPUs (AMD EPYC, Intel Xeon).", "r²SCAN relaxation of the stack, in our DFT code, 5 runs (144 to 147 atoms): 289 to 1,192 s each on 32 vCPUs (AMD EPYC, Intel Xeon).", "r²SCAN single point of a strained bulk crystal, in our DFT code (3 atoms): 419 s on 16 vCPUs (Intel Xeon).", "r²SCAN single point, in our DFT code, 2 runs (144 atoms): 93 to 97 s each on one H100.", "r²SCAN relaxation of one of the parted halves, in our DFT code, 2 runs (60 to 84 atoms): 75 to 96 s each on 16 vCPUs (AMD EPYC).", "r²SCAN single point, in our DFT code, 2 runs (60 to 84 atoms): 836 to 1,143 s each on 16 vCPUs (AMD EPYC).", "PBEsol relaxation of a bulk crystal, in our DFT code, 2 runs (1 to 3 atoms): 5 to 8 s each on 8 vCPUs (AMD EPYC).", "PBEsol single point, in our DFT code, 2 runs (60 to 84 atoms): 347 to 582 s each on 16 vCPUs (AMD EPYC).", "RPBE relaxation of a bulk crystal, in our DFT code, 2 runs (1 to 3 atoms): 5 to 11 s each on 8 vCPUs (AMD EPYC).", "RPBE single point, in our DFT code, 2 runs (60 to 84 atoms): 458 to 824 s each on 16 vCPUs (AMD EPYC, Intel Xeon).", "PBEsol single point, in our DFT code (144 atoms): 49 s on one H100.", "RPBE single point, in our DFT code (144 atoms): 38 s on one H100.", "r²SCAN transmission in our DFT code, 2 runs (267 atoms): 139 s each on one H100.", "PBEsol transmission in our DFT code (267 atoms): 118 s on one H100.", "LAK transmission in our DFT code (267 atoms): 178 s on one H100."]}